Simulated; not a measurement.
{"formula": "CoRh3", "space_group": "P6_3/mmc", "property": "magnetic ground state among collinear orders", "method": {"name": "r²SCAN", "program": "dft", "known_error": "On metals of V to Ni other than oxides and halides in our tests, it told rightly whether a magnet has a net moment or is an antiferromagnet in 82 of 96, made strong magnets' net moments 14% too large on average, and gave moments to 13 of 22 that have no magnetic order. Its competing phases and elements may have used any of our builds. Put on one zero, their energies agreed within 0.13 meV per atom in nine of ten, but about one magnetic run in fifty ended in another state."}, "notes": ["The moments are spins alone, and a site's is that within a sphere whose radius is about 0.4 of its atom's shortest bond.", "Moments that are too large can reverse the polarisation's sign, as they do in iron.", "r²SCAN puts the magnetic metals Cr, Fe and Co too low in energy beside many of their compounds, so one that has been made can seem unstable, most of all where that element is among its competing phases.", "In our tests r²SCAN made most magnetic metals' net moments too large, a few by over half. A weak moment can be several times too large, and even a large one may not be real."], "caution": "Some of these results are doubtful; see the notes after them.", "structure": {"cell": {"a": 5.334, "c": 4.294}, "sites": [["Co", "2c", "1/3", "2/3", 0.25], ["Rh", "6h", 0.8314, 0.6628, 0.25]], "relaxed_in": "r²SCAN", "starting_structure": "a calculated one from the Alexandria database"}, "values": {"magnetic_order": "ferromagnetic", "kind_of_order_is_decided_in_this_method": true, "net_moment_μB_per_formula_unit": 3.85, "magnetisation_T": 0.85, "site_moments_μB": {"Co": 2.28, "Rh": 0.59}, "spin_polarisation_at_fermi_level_percent": -14, "list_of_orders": [{"order": "parallel spins", "energy_meV_per_magnetic_atom": 0}, {"order": "spins opposed in 1/3 of the Co–Co pairs at 3.75 Å, 2/3 at 5.33 Å and 2/3 at 6.52 Å", "energy_meV_per_magnetic_atom": 125}, {"order": "spins opposed in 1/3 of the Co–Co pairs at 3.75 Å, 2/3 at 5.33 Å and all at 6.52 Å", "energy_meV_per_magnetic_atom": 128}, {"order": "spins opposed in 2/3 of the Co–Co pairs at 3.75 Å, 2/3 at 5.33 Å and none at 6.52 Å", "energy_meV_per_magnetic_atom": 169}, {"order": "spins opposed in all of the Co–Co pairs at 3.75 Å, none at 5.33 Å and all at 6.52 Å", "energy_meV_per_magnetic_atom": 219}]}, "ground_state": {"method": "r²SCAN", "program": "dft", "energy_above_hull_meV_per_atom": 16}, "notes_on_the_results": {"notes": ["By their coarse meshes of k-points, the list's energies can be several meV off.", "The polarisation is averaged over about 0.1 eV, and is negative since it favours the minority spin.", "This is the lowest state found from nine collinear starts. The list's distances and energies, per Co, are from rougher runs with fewer k-points, on the structure relaxed from parallel spins. With the two compared states relaxed and with the full k-points, the best other state (spins opposed in 1/3 of the pairs at 3.75 Å, 2/3 at 5.33 Å and all at 6.52 Å) lies 126 meV per Co higher. The list leaves out further states, from +190 up."]}}